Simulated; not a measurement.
{"formula": "TbHo3S6", "space_group": "P2_1/m", "property": "self-trapping of a carrier as a small polaron", "of": {"carrier": "hole"}, "method": {"name": "r²SCAN supercell at one k-point, searched from several distortions in PBEsol, with the carrier's self-interaction avoided by taking its energy from an orbital of the distorted, neutral cell and its forces from a run with a twentieth of it, and corrected for the cell's size", "program": "VASP 6.6.1, with our DFT code for the permittivities, and pydefect 0.10.1 for the correction", "known_error": "In 34 cases in oxides and halides, of which only three were free holes, it agreed with measurement on whether a carrier traps itself."}, "notes": ["Only a few of the crystal's bonds and sites were distorted, so a trap elsewhere isn't ruled out.", "The remaining notes are on the crystal's structure and ground state.", "Tb and Ho are calculated as trivalent, with their 4f electrons held in the core, so those moments and levels are left out. Their PAW files are pslibrary's, regenerated with an added f projector that was set by agreement with VASP.", "The gap in r²SCAN is typically 20 to 30% too narrow, by our tests."], "structure": {"cell": {"a": 10.966, "b": 3.925, "c": 11.233, "beta": 108.77}, "sites": [["Tb", "2e", 0.0452, 0.25, 0.1913], ["Ho", "2e", 0.1611, 0.25, 0.5843], ["Ho", "2e", 0.4343, 0.25, 0.3317], ["Ho", "2e", 0.682, 0.25, 0.0032], ["S", "2e", 0.1122, 0.25, 0.9626], ["S", "2e", 0.3973, 0.25, 0.5623], ["S", "2e", 0.4774, 0.25, 0.1127], ["S", "2e", 0.7433, 0.25, 0.7757], ["S", "2e", 0.8077, 0.25, 0.2509], ["S", "2e", 0.9184, 0.25, 0.5975]], "relaxed_in": "r²SCAN", "starting_structure": "a calculated one from the Alexandria database"}, "values": {"trapping_energy_eV": 0.0}, "ground_state": {"method": "r²SCAN", "program": "our DFT code", "energy_above_hull_meV_per_atom": 3, "magnetic_order_without_4f_moments": "none"}, "notes_on_the_results": {"notes": ["The supercell has 60 atoms, and its images lie 11.0 Å apart. In that cell, at one mean-value k-point, away from Γ, VASP relaxed six starting distortions with PBEsol, and then with r²SCAN the two lowest that stayed localised and the likeliest that didn't. In r²SCAN, at that k-point, the undistorted cell's highest filled orbital is 84% on S, 11% on Ho and 5% on Tb, counting only what lies within spheres about the atoms.", "No self-trapped hole was found. Held on a pair of S that were 3.45 Å apart, it costs 0.13 eV more than a free hole at the valence-band top, and is on the verge of spreading out. So the trapping energy is given as 0. A large polaron, wider than the cell, isn't ruled out.", "A starting distortion around a single atom was calculated for S, and for no other element. A lower state may have been missed, since the starting structures covered three of the six sites of S. The 4f shell of Ho and Tb is frozen, so the hole can't go into it here. If it does in the real crystal, it is trapped more deeply."]}, "run_times": {"this_property": ["Our DFT code, r²SCAN single point (20 atoms, 24 k-points): 16 s on 4 vCPUs (Intel Xeon).", "Our DFT code, r²SCAN DFPT Γ-point phonons, permittivity and Born charges with their ground state (20 atoms, 48 k-points, 336-point k-mesh for the field's response in a reduced basis): 26 min on 16 vCPUs (Intel Xeon).", "pydefect, finite-size charge corrections, 7 runs: 2 to 5 s each on 4 vCPUs (AMD EPYC), summing to 24 s."]}}